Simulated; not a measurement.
{"formula": "BaMnV2O8", "space_group": "P-3", "property": "electric field gradients and quadrupole couplings", "method": {"name": "r²SCAN+U (U = 1.7 eV on Mn and 1 eV on V)", "program": "dft", "known_error": "In our tests on 74 crystals, none a known magnet or with a U, 83 quadrupole couplings lay typically 10% from the measured ones, but small ones can be far off, and in four salts with nearly degenerate d orbitals Fe's Mössbauer splittings were mostly 1.6 to 3 times too large."}, "notes": ["The gradients are for atoms at rest. Vzz is the tensor's principal value of largest size. A coupling is the size of eQVzz/h, for the isotope's tabulated quadrupole moment Q (Stone, IAEA, INDC(NDS)-0833, 2021). A site's number counts its element's sites in the structure's order.", "The gradients are those of the magnetic state, whose order, uneven filling of the orbitals or slight distortion can give a site a gradient or an asymmetry that the structure's symmetry forbids. Where it makes a site's atoms differ, the largest is given. An NQR line leaves out the hyperfine field of that order, which would split it.", "The remaining notes are on the crystal's structure and ground state.", "In our tests on oxides, the gap in r²SCAN with a U missed measured ones by 0.5 eV on average, and was about as often too wide as too narrow.", "r²SCAN+U can choose the wrong magnetic order, or give one to a crystal that really has none."], "caution": "The crystal's structure or ground state is in some doubt; see the notes after the results.", "values": {"sites": {"Ba": {"Vzz_1e21_V_per_m2": -6.56, "asymmetry": 0.0, "isotope": "137Ba", "quadrupole_coupling_size_MHz": 37.4, "highest_NQR_line_MHz": 18.7}, "Mn": {"Vzz_1e21_V_per_m2": -0.83, "asymmetry": 0.0, "isotope": "55Mn", "quadrupole_coupling_size_MHz": 6.59, "highest_NQR_line_MHz": 1.98}, "V": {"Vzz_1e21_V_per_m2": 1.22, "asymmetry": 0.0, "Vzz_axis": "along c (towards a neighbouring O)", "isotope": "51V", "quadrupole_coupling_size_MHz": 1.54, "highest_NQR_line_MHz": 0.329}, "O1": {"Vzz_1e21_V_per_m2": 1.17, "asymmetry": 0.0, "isotope": "17O", "quadrupole_coupling_size_MHz": 0.724, "highest_NQR_line_MHz": 0.217}, "O2": {"Vzz_1e21_V_per_m2": 6.33, "asymmetry": 0.27, "isotope": "17O", "quadrupole_coupling_size_MHz": 3.92, "highest_NQR_line_MHz": 1.16}}}, "structure": {"cell": {"a": 5.183, "c": 7.239}, "sites": [["Ba", "1a", 0, 0, 0], ["Mn", "1b", 0, 0, 0.5], ["V", "2d", "1/3", "2/3", 0.2813], ["O", "2d", "1/3", "2/3", 0.0528], ["O", "6g", 0.0571, 0.3134, 0.344]], "relaxed_in": "r²SCAN+U (U = 1.7 eV on Mn and 1 eV on V)", "starting_structure": "a calculated one from the Alexandria database"}, "ground_state": {"method": "r²SCAN+U", "program": "dft", "energy_above_hull_meV_per_atom": 5, "magnetic_order": "ferromagnetic", "kind_of_order_is_decided_in_this_method": false}, "notes_on_the_results": {"notes": ["By Löwdin's projections, V's d orbitals hold 3.24 electrons, and dxy + dx²−y² − (dxz + dyz)/2 − dz² is −0.11, with z along the axis of Vzz. These counts move charge from anions to cations, so they compare only between sites with like neighbours, and to about 0.03 electron. A positive imbalance makes Vzz more positive, but uneven p orbitals, which aren't counted, often outweigh it.", "The remaining notes are on the crystal's structure and ground state.", "The magnetic order is undecided, since the lowest states are too close to rank with confidence."]}, "run_times": {"this_property": ["r²SCAN+U single point with electric field gradients (12 atoms, 288 k-points, spin-polarised): 16 s on 16 vCPUs (AMD EPYC).", "r²SCAN+U single point (12 atoms, 288 k-points, spin-polarised): 18 s on 16 vCPUs (AMD EPYC).", "Together these used 9.1 vCPU-minutes."]}}